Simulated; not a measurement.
{"formula": "K3WN3", "space_group": "Cmcm", "property": "relaxed structure and formation energy", "method": {"name": "r²SCAN", "program": "dft", "known_error": "On compounds other than oxides and halides in our tests, it missed measured formation enthalpies by 0.06 eV per atom and volumes by 1.6% on average. Its competing phases and elements may have used any of our builds. Put on one zero, their energies agreed within 0.13 meV per atom in nine of ten, but about one magnetic run in fifty ended in another state."}, "notes": ["A learned potential took the relaxation's first steps, and DFT finished it. No distortion of lower symmetry was looked for, except any that an order of spins or orbitals brings, so the crystal may be unstable against one.", "The values with spin–orbit coupling rest on a further run, with no atom moved. All the others leave it out.", "The hull is built from a list of measured and predicted phases of these elements, in the same method. Most of those were relaxed by a learned potential and then loosely by DFT, which in a few left the potential's cell as it was.", "In our tests the cohesive energies of 22 transition metals missed by 0.4 eV per atom on average, and a compound carries its elements' errors in proportion.", "A label such as K1 counts that element's sites, in the structure's order.", "The formation energy is relative to bcc K, bcc W and N₂ molecules.", "Our list of phases has no other structure of this formula, so none was compared.", "The gap in r²SCAN is typically 20 to 30% too narrow, by our tests."], "values": {"formation_energy_eV_per_atom": -0.589, "energy_above_hull_meV_per_atom": 0, "cohesive_energy_eV_per_atom": 4.14, "band_gap_eV": 1.85, "gap_is_direct": false, "least_direct_gap_eV": 1.98, "density_g_per_cm3": 4.1, "volume_Å3_per_atom": 19.86, "magnetic_order": "none", "formation_energy_with_spin_orbit_eV_per_atom": -0.58, "band_gap_with_spin_orbit_eV": 1.83, "least_direct_gap_with_spin_orbit_eV": 1.96, "dimensions_of_bonding": 3, "is_polar": false, "nearest_neighbours_Å": {"W–N": 1.82, "K–N": 2.75}, "neighbours": {"K1": "8 N (2 at 2.84, 2 at 3.03 and 4 at 3.59 Å) and 4 W (1 at 3.46, 2 at 3.56 and 1 at 3.64 Å)", "K2": "5 N (2 at 2.75, 1 at 2.87 and 2 at 2.99 Å)", "W": "4 N (2 at 1.82 and 2 at 1.94 Å) [WN₄ tetrahedron]", "N1": "2 W at 1.94 Å (180° apart) and 4 K (2 at 2.87 and 2 at 3.03 Å)", "N2": "1 W at 1.82 Å and 7 K (5 at 2.75 to 2.99 and 2 at 3.59 Å)"}, "shortest_distances_of_other_pairs_Å": {"K–K": 3.23, "W–W": 3.87}, "lowest_mixture_of_other_formulas": [{"formula": "K15W7N19", "space_group": "P-1", "share_of_atoms": 0.837, "formation_energy_eV_per_atom": -0.636, "structure_is_from": "the Materials Project"}, {"formula": "K", "share_of_atoms": 0.102}, {"formula": "KN2", "space_group": "C2/m", "share_of_atoms": 0.061, "formation_energy_eV_per_atom": -0.21, "structure_is_from": "Alexandria"}], "energy_above_that_mixture_meV_per_atom": -43}, "structure": {"cell": {"a": 12.137, "b": 7.096, "c": 6.458}, "sites": [["K", "4c", 0, 0.3618, 0.25], ["K", "8e", 0.2363, 0, 0], ["W", "4c", 0, 0.8493, 0.25], ["N", "4a", 0, 0, 0], ["N", "8g", 0.1229, 0.7021, 0.25]], "relaxed_in": "r²SCAN", "before_relaxation": {"source": "a guess, made by putting other elements into another crystal's structure, and relaxing or resizing it with learned potentials", "space_group": "Cmcm", "cell": {"a": 12.222, "b": 7.078, "c": 6.446}, "sites": [["K", "4c", 0, 0.3611, 0.25], ["K", "8e", 0.2356, 0, 0], ["W", "4c", 0, 0.8492, 0.25], ["N", "4a", 0, 0, 0], ["N", "8g", 0.1222, 0.7015, 0.25]]}}, "notes_on_the_results": {"notes": ["Through its 4 N, W shares corners with 2 W (W–N–W 180°). That count leaves out K.", "No moments survive from a start with parallel spins.", "The band gap is indirect, from a point near k = (0, 0, 0.34) to Γ. The least direct gap lies at Γ. Here k is in the reciprocal axes of the conventional cell."]}, "run_times": {"relaxation_and_ground_state": ["The learned potential PET-MAD, first guess at the structure, which DFT may not use (14 atoms): 14 s on 4 vCPUs (AMD EPYC).", "r²SCAN single point, 3 runs (14 atoms): from 6 s (3×3×3 k-mesh) to 31 s (36 k-points, spin-polarised) on 4 vCPUs, summing to 52 s.", "r²SCAN relaxation (14 atoms, 36 k-points, 5 steps): 15 s on 4 vCPUs (AMD EPYC).", "r²SCAN single point with band energies (14 atoms, 36 k-points, bands at 57 k-points): 7 s on 16 vCPUs (AMD EPYC).", "r²SCAN single point with band energies, 2 runs (14 atoms, 36 k-points): 12 s (bands at 7 k-points) and 16 s (bands at 26 k-points) on 4 vCPUs.", "r²SCAN+SOC single point with band energies (14 atoms, 3×3×3 k-mesh, bands at 11 k-points): 7 s on 16 vCPUs (AMD EPYC).", "Together these used 11 vCPU-minutes."]}}